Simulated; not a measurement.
{"material": "TiSi on InGaAs₂(001)", "family": "semiconductors under one contact", "design": {"semiconductor": "InGaAs2", "face": "(001)", "contact": "TiSi"}, "name": "TiSi on InGaAs₂(001)", "semiconductor": "InGaAs2", "semiconductor_face": "(001)", "contact": "TiSi", "contact_structure": "FeB type", "contact_space_group": "Pnma", "spin": "none, so any magnetic order is left out", "terminating_element": null, "segregated_element": null, "method": "Periodic cells of alternating semiconductor and contact, each with two interfaces and its own orientation of the contact, which takes the strain. The learned potential PET-MAD chose each cell's endings and arrangement. Our DFT code then relaxed all but the semiconductor's middle in r²SCAN (PAW, 480 eV). A barrier joins r²SCAN's Fermi level to the bulk's HSE06 band edges through the electrostatic potential in that middle, with spin–orbit coupling in the valence edge. It and the interface energy are means of the cell's two interfaces. The interface energy is against the bulk semiconductor and the strained contact, whose strain energy is the learned potential's, at the chemical potentials given, which are in the middle of any range that is left free, and against the pure element for any added atoms. That with no reservoir has each cell at the potentials that favour it least, of those that the two crystals allow with the difference between the two mixed elements held as given. A relaxation has settled once its forces are under 0.12 eV/Å and the next step promises under 0.03 eV, or once they are under 0.35 eV/Å and two steps have gained under 0.03 eV.", "check_against_measurements": {"summary": "The calculated electron barriers were compared with 84 published values, for cleanly laid metals and a few silicides on 16 semiconductors, and their difference between two semiconductors under one contact was 0.42 eV off (root mean square), or 0.38 eV without two partly finished cases. Diamond, SiC, GaN and ZnO were then set aside, as their barriers had been 0.6 to 1.2 eV off in separate checks of changing the contact, and on the other eleven it was 0.30 eV off, against 0.58 eV for predicting none, with barriers that were 0.16 eV too low on average, and nearly 0.4 eV on ZnS, ZnTe and CdTe. The difference between two contacts on one III–V crystal was worse than predicting none, and so was that between two nitrides or other such compounds on Si or Ge. On Ge, counting a later comparison, six of the seven contacts that were calculated under 0.35 eV measure 0.49 to 0.60. The ordered alloys, InAs, GaSb, AlSb, AlP, BP, BAs, BeTe, CdSe, the polar faces of CdS, compound contacts on any of these but Si and Ge, hole barriers, interface energies and the effect of changing the face are unchecked.", "properties": {"electron barrier": {"bar": "missed, with an error in a change of 0.42 eV, against a bar of 0.40 and 1.50 for predicting no change, once two partly finished cases are counted", "least_change_taken_as_resolved": "0.45 eV"}}, "failed": {"a barrier's change between two contacts on one III–V crystal": "an error in a change of 0.22 eV, against a bar of 0.40 and 0.17 for predicting no change", "a barrier's change between two nitrides or other such compounds on Si or Ge": "an error in a change of 0.36 eV, against a bar of 0.40 and 0.26 for predicting no change"}}, "notes": ["arsenic's chemical potential is against its layers as r²SCAN relaxed them, which lie much further apart than in grey arsenic", "every interface is clean and at 0 K; the search lets the outer 3 to 4 Å of each crystal mix, which for a reactive metal can take up most or all of the contact, as that may be only 11 Å thick", "the search is short and can miss the lowest arrangement, and the barriers have no image lowering or band bending", "the k-mesh is shifted to leave out the zone's centre, so states at a band's very edge aren't sampled; a negative barrier means that the Fermi level lies in the band, and its size is rough", "VASP supplied the band edges' small steps from the k-mesh to the true extrema, and the spin–orbit shift", "the two mixed elements' chemical potentials differ as the energies of formation of InAs and GaAs do, or as nearly as the contact allows", "InGaAs₂ is an ordered crystal, which stands for the alloy with equal parts"], "caution": "Some of these results are doubtful; see the notes after them.", "electron_barrier_eV": -0.13, "hole_barrier_eV": 0.65, "hse06_band_gap_eV": 0.52, "interface_energy_J_per_m2": 0.73, "interface_energy_with_no_reservoir_J_per_m2": 1.7, "values_are": "means over the cells", "cells_without_a_result": 0, "barrier_standard_error_eV": 0.08, "barrier_standard_error_is": "from the 0.14 eV by which such a contact's cells usually scatter", "chemical_potentials_against_the_elements_eV": {"In": -0.36, "Ga": -0.49, "As": -0.36, "Ti": -0.8, "Si": -0.8}, "cells": [{"contact_face": "(100)", "contact_strains_percent": [0.4, -5.1], "area_angstrom2": 103.5, "formula": "As57Ga24In25Si36Ti48", "electron_barrier_eV": -0.05, "hole_barrier_eV": 0.57, "interface_energy_J_per_m2": 0.71, "k_mesh": [4, 2, 1], "largest_force_eV_per_angstrom": 0.083, "relaxation_settled": true, "thickest_mixed_layer_angstrom": 0.0, "contact_atoms": 84, "contact_atoms_over_3.6_angstrom_from_the_semiconductors": 52, "structure_from_the_learned_potential": {"lattice_angstrom": [[4.154, 4.154, 0.0], [-12.462, 12.462, 0.0], [2.931, -6.948, 37.556]], "species": ["Si", "Si", "Si", "Si", "Si", "Si", "Si", "Si", "Si", "Si", "Si", "Si", "Ti", "Ti", "Ti", "Ti", "Ti", "Ti", "Ti", "Ti", "Ti", "Ti", "Ti", "Ti", "As", "As", "As", "As", "As", "As", "As", "As", "In", "In", "In", "In", "In", "In", "As", "As", "As", "As", "As", "As", "Ga", "Ga", "Ga", "Ga", "Ga", "Ga", "As", "As", "As", "As", "As", "As", "In", "In", "In", "In", "In", "In", "As", "As", "As", "As", "As", "As", "Ga", "Ga", "Ga", "Ga", "Ga", "Ga", "As", "As", "As", "As", "As", "As", "In", "In", "In", "In", "In", "In", "As", "As", "As", "As", "As", "As", "Ga", "Ga", "Ga", "Ga", "Ga", "Ga", "As", "As", "As", "As", "As", "As", "In", "In", "In", "In", "In", "In", "As", "As", "As", "As", "As", "As", "Ga", "Ga", "Ga", "Ga", "Ga", "As", "As", "As", "Ga", "In", "As", "As", "As", "As", "Ti", "Ti", "Ti", "Ti", "Ti", "Ti", "Ti", "Ti", "Ti", "Ti", "Ti", "Ti", "Si", "Si", "Si", "Si", "Si", "Si", "Si", "Si", "Si", "Si", "Si", "Si", "Ti", "Ti", "Ti", "Ti", "Ti", "Ti", "Ti", "Ti", "Ti", "Ti", "Ti", "Ti", "Si", "Si", "Si", "Si", "Si", "Si", "Si", "Si", "Si", "Si", "Si", "Si", "Ti", "Ti", "Ti", "Ti", "Ti", "Ti", "Ti", "Ti", "Ti", "Ti", "Ti", "Ti"], "cartesian_positions_angstrom": [[-5.329, 10.114, -15.882], [0.928, 3.959, -15.878], [-2.565, 4.65, -15.863], [-8.825, 10.81, -15.86], [-1.864, 9.439, -15.842], [-8.086, 15.684, -15.771], [2.893, 5.042, -15.288], [-6.843, 11.87, -15.272], [-10.266, 12.643, -15.247], [-3.382, 11.167, -15.218], [-0.579, 5.715, -15.221], [-4.065, 6.379, -15.188], [-7.238, 9.329, -14.474], [-1.002, 3.225, -14.463], [2.431, 2.558, -14.353], [-3.773, 8.69, -14.341], [-0.297, 8.023, -14.341], [-6.533, 14.184, -14.345], [0.466, 0.504, -13.451], [-8.63, 12.023, -13.431], [1.193, 5.279, -13.463], [-5.207, 11.385, -13.456], [-2.331, 5.932, -13.425], [-5.855, 6.572, -13.409], [-5.557, 8.984, -12.538], [-8.781, 9.611, -12.517], [0.539, 2.896, -12.501], [-2.674, 3.529, -12.531], [-2.036, 8.325, -12.497], [2.822, 3.881, -11.826], [-6.862, 12.769, -11.781], [-10.348, 12.433, -11.605], [-6.211, 6.411, -10.552], [-2.107, 6.102, -10.546], [2.006, 6.13, -10.339], [-6.141, 10.495, -10.329], [-10.338, 14.456, -9.995], [-10.444, 10.484, -9.915], [-4.159, 6.236, -8.843], [-0.097, 6.223, -8.773], [-4.045, 10.399, -8.757], [-0.1, 2.113, -8.652], [-8.19, 10.36, -8.638], [-8.334, 14.545, -8.367], [-8.207, 8.256, -7.296], [-8.249, 12.404, -7.175], [-4.19, 4.194, -7.393], [-4.106, 8.27, -7.385], [-0.06, 0.075, -7.181], [-0.092, 4.216, -7.307], [-6.139, 12.452, -5.912], [-10.386, 12.462, -5.901], [-2.07, 8.308, -5.965], [-6.154, 8.303, -5.943], [1.989, 4.167, -5.913], [-2.142, 4.159, -5.948], [-6.231, 10.385, -4.323], [-10.385, 10.385, -4.323], [-2.077, 6.231, -4.323], [-6.231, 6.231, -4.323], [2.077, 2.077, -4.323], [-2.077, 2.077, -4.323], [-4.154, 10.385, -2.726], [-8.308, 10.385, -2.726], [0.0, 6.231, -2.726], [-4.154, 6.231, -2.726], [-8.308, 14.54, -2.726], [0.0, 2.077, -2.726], [-8.308, 8.308, -1.363], [-8.308, 12.462, -1.363], [-4.154, 4.154, -1.363], [-4.154, 8.308, -1.363], [0.0, 0.0, -1.363], [0.0, 4.154, -1.363], [-6.231, 12.462, 0.0], [-10.385, 12.462, 0.0], [-2.077, 8.308, 0.0], [-6.231, 8.308, 0.0], [2.077, 4.154, 0.0], [-2.077, 4.154, 0.0], [-6.231, 10.385, 1.597], [-10.385, 10.385, 1.597], [-2.077, 6.231, 1.597], [-6.231, 6.231, 1.597], [2.077, 2.077, 1.597], [-2.077, 2.077, 1.597], [-4.154, 10.385, 3.195], [-8.308, 10.385, 3.195], [0.0, 6.231, 3.195], [-4.154, 6.231, 3.195], [-8.308, 14.54, 3.195], [0.0, 2.077, 3.195], [-8.308, 8.308, 4.557], [-8.308, 12.462, 4.557], [-4.154, 4.154, 4.557], [-4.154, 8.308, 4.557], [0.0, 0.0, 4.557], [0.0, 4.154, 4.557], [-6.236, 12.478, 5.874], [-10.379, 12.476, 5.892], [-2.108, 8.308, 5.989], [-6.239, 8.311, 5.972], [2.108, 4.128, 5.904], [-2.08, 4.093, 5.964], [-6.239, 14.55, 7.445], [-10.336, 14.528, 7.498], [-6.251, 10.454, 7.506], [-1.944, 1.98, 7.576], [-2.078, 6.182, 7.558], [-2.298, 10.395, 7.608], [-4.281, 6.151, 9.074], [-8.352, 10.507, 9.04], [0.06, 5.78, 9.091], [-8.238, 14.513, 9.154], [0.168, 2.101, 9.181], [-4.332, 10.911, 9.231], [0.048, 8.03, 9.849], [-12.052, 12.445, 10.305], [-8.212, 12.457, 10.454], [-8.303, 8.836, 10.854], [-4.913, 9.585, 11.189], [1.166, 3.242, 11.369], [-1.827, 7.702, 11.513], [-2.241, 4.102, 11.555], [-0.059, 5.44, 11.655], [-4.251, 6.409, 11.685], [-10.124, 12.249, 12.05], [-6.469, 11.682, 12.133], [3.231, 4.666, 12.31], [-2.909, 10.973, 12.36], [-6.815, 9.219, 13.115], [-6.056, 14.013, 13.156], [-0.677, 2.904, 13.174], [-9.77, 14.679, 13.174], [0.038, 7.775, 13.202], [-3.339, 8.653, 13.243], [-2.009, 5.73, 13.804], [-8.234, 11.936, 14.026], [1.4, 4.977, 14.064], [-4.736, 11.275, 14.159], [-11.667, 12.613, 14.163], [-5.429, 6.448, 14.262], [-7.933, 14.259, 14.877], [-8.587, 9.432, 14.956], [-5.162, 8.784, 14.995], [-2.421, 3.13, 14.991], [1.02, 2.491, 15.005], [-1.698, 8.04, 15.031], [-0.494, 4.298, 15.506], [-3.834, 4.975, 15.532], [-6.661, 10.543, 15.573], [-10.112, 11.172, 15.556], [3.0, 3.555, 15.561], [-3.192, 9.832, 15.65], [-6.354, 12.86, 16.479], [-7.043, 8.025, 16.512], [-9.817, 13.517, 16.468], [-0.143, 6.592, 16.501], [-0.852, 1.742, 16.488], [-3.598, 7.308, 16.51], [-8.433, 10.781, 17.422], [-4.984, 10.095, 17.451], [-7.75, 15.609, 17.397], [-2.212, 4.522, 17.431], [1.22, 3.842, 17.404], [-1.484, 9.377, 17.442], [-4.577, 12.609, 18.358], [-5.27, 7.752, 18.359], [-8.049, 13.293, 18.334], [1.634, 6.343, 18.351], [0.946, 1.504, 18.327], [-1.823, 7.042, 18.351], [-10.019, 12.203, 18.923], [-6.546, 11.525, 18.938], [3.133, 4.565, 18.922], [-3.778, 5.962, 18.948], [-0.328, 5.257, 18.939], [-3.075, 10.818, 18.939], [-6.16, 14.034, 19.85], [-6.821, 9.18, 19.864], [-9.632, 14.709, 19.848], [0.061, 7.772, 19.844], [-0.617, 2.919, 19.844], [-3.4, 8.483, 19.866], [-8.239, 11.972, 20.775], [-4.749, 11.272, 20.787], [-11.71, 12.633, 20.788], [-2.011, 5.674, 20.786], [1.444, 4.983, 20.794], [-5.455, 6.408, 20.809]]}, "structure_relaxed_in_r2scan": {"lattice_angstrom": [[4.154, 4.154, 0.0], [-12.462, 12.462, 0.0], [2.932, -6.943, 37.529]], "species": ["Si", "Si", "Si", "Si", "Si", "Si", "Si", "Si", "Si", "Si", "Si", "Si", "Ti", "Ti", "Ti", "Ti", "Ti", "Ti", "Ti", "Ti", "Ti", "Ti", "Ti", "Ti", "As", "As", "As", "As", "As", "As", "As", "As", "In", "In", "In", "In", "In", "In", "As", "As", "As", "As", "As", "As", "Ga", "Ga", "Ga", "Ga", "Ga", "Ga", "As", "As", "As", "As", "As", "As", "In", "In", "In", "In", "In", "In", "As", "As", "As", "As", "As", "As", "Ga", "Ga", "Ga", "Ga", "Ga", "Ga", "As", "As", "As", "As", "As", "As", "In", "In", "In", "In", "In", "In", "As", "As", "As", "As", "As", "As", "Ga", "Ga", "Ga", "Ga", "Ga", "Ga", "As", "As", "As", "As", "As", "As", "In", "In", "In", "In", "In", "In", "As", "As", "As", "As", "As", "As", "Ga", "Ga", "Ga", "Ga", "Ga", "As", "As", "As", "Ga", "In", "As", "As", "As", "As", "Ti", "Ti", "Ti", "Ti", "Ti", "Ti", "Ti", "Ti", "Ti", "Ti", "Ti", "Ti", "Si", "Si", "Si", "Si", "Si", "Si", "Si", "Si", "Si", "Si", "Si", "Si", "Ti", "Ti", "Ti", "Ti", "Ti", "Ti", "Ti", "Ti", "Ti", "Ti", "Ti", "Ti", "Si", "Si", "Si", "Si", "Si", "Si", "Si", "Si", "Si", "Si", "Si", "Si", "Ti", "Ti", "Ti", "Ti", "Ti", "Ti", "Ti", "Ti", "Ti", "Ti", "Ti", "Ti"], "cartesian_positions_angstrom": [[-5.316, 10.125, -15.902], [0.914, 3.951, -15.894], [-2.582, 4.638, -15.878], [-8.821, 10.816, -15.889], [-1.859, 9.442, -15.865], [-8.089, 15.672, -15.79], [2.892, 5.005, -15.286], [-6.847, 11.85, -15.283], [-10.271, 12.61, -15.232], [-3.367, 11.165, -15.222], [-0.596, 5.689, -15.227], [-4.066, 6.371, -15.184], [-7.234, 9.327, -14.503], [-1.034, 3.2, -14.505], [2.403, 2.538, -14.396], [-3.763, 8.688, -14.362], [-0.34, 8.017, -14.372], [-6.521, 14.15, -14.397], [0.456, 0.477, -13.41], [-8.614, 12.044, -13.414], [1.184, 5.253, -13.465], [-5.192, 11.401, -13.469], [-2.347, 5.891, -13.393], [-5.838, 6.594, -13.379], [-5.55, 9.022, -12.544], [-8.772, 9.665, -12.558], [0.491, 2.856, -12.538], [-2.7, 3.493, -12.544], [-2.049, 8.323, -12.446], [2.786, 3.87, -11.811], [-6.836, 12.792, -11.776], [-10.33, 12.461, -11.549], [-6.207, 6.389, -10.548], [-2.091, 6.115, -10.544], [2.029, 6.131, -10.355], [-6.146, 10.492, -10.349], [-10.295, 14.469, -9.958], [-10.464, 10.49, -9.913], [-4.148, 6.237, -8.815], [-0.08, 6.236, -8.762], [-4.048, 10.386, -8.752], [-0.083, 2.125, -8.642], [-8.197, 10.349, -8.638], [-8.314, 14.553, -8.316], [-8.21, 8.246, -7.301], [-8.245, 12.384, -7.171], [-4.171, 4.194, -7.386], [-4.118, 8.272, -7.38], [-0.048, 0.098, -7.166], [-0.083, 4.225, -7.304], [-6.136, 12.451, -5.907], [-10.378, 12.464, -5.89], [-2.068, 8.309, -5.962], [-6.166, 8.302, -5.931], [1.993, 4.171, -5.906], [-2.129, 4.162, -5.933], [-6.231, 10.385, -4.323], [-10.385, 10.385, -4.323], [-2.077, 6.231, -4.323], [-6.231, 6.231, -4.323], [2.077, 2.077, -4.323], [-2.077, 2.077, -4.323], [-4.154, 10.385, -2.726], [-8.308, 10.385, -2.726], [0.0, 6.231, -2.726], [-4.154, 6.231, -2.726], [-8.308, 14.54, -2.726], [0.0, 2.077, -2.726], [-8.308, 8.308, -1.363], [-8.308, 12.462, -1.363], [-4.154, 4.154, -1.363], [-4.154, 8.308, -1.363], [0.0, 0.0, -1.363], [0.0, 4.154, -1.363], [-6.231, 12.462, 0.0], [-10.385, 12.462, 0.0], [-2.077, 8.308, 0.0], [-6.231, 8.308, 0.0], [2.077, 4.154, 0.0], [-2.077, 4.154, 0.0], [-6.231, 10.385, 1.597], [-10.385, 10.385, 1.597], [-2.077, 6.231, 1.597], [-6.231, 6.231, 1.597], [2.077, 2.077, 1.597], [-2.077, 2.077, 1.597], [-4.154, 10.385, 3.195], [-8.308, 10.385, 3.195], [0.0, 6.231, 3.195], [-4.154, 6.231, 3.195], [-8.308, 14.54, 3.195], [0.0, 2.077, 3.195], [-8.308, 8.308, 4.557], [-8.308, 12.462, 4.557], [-4.154, 4.154, 4.557], [-4.154, 8.308, 4.557], [0.0, 0.0, 4.557], [0.0, 4.154, 4.557], [-6.236, 12.472, 5.867], [-10.377, 12.471, 5.884], [-2.105, 8.319, 5.975], [-6.235, 8.308, 5.96], [2.102, 4.109, 5.874], [-2.087, 4.092, 5.949], [-6.257, 14.544, 7.443], [-10.356, 14.523, 7.505], [-6.221, 10.451, 7.511], [-1.958, 1.95, 7.538], [-2.058, 6.187, 7.542], [-2.287, 10.404, 7.62], [-4.253, 6.173, 9.057], [-8.348, 10.531, 9.001], [0.058, 5.781, 9.076], [-8.24, 14.545, 9.152], [0.117, 2.153, 9.128], [-4.316, 10.925, 9.238], [0.055, 8.044, 9.801], [-12.042, 12.515, 10.289], [-8.178, 12.467, 10.437], [-8.289, 8.885, 10.852], [-4.874, 9.575, 11.217], [1.197, 3.336, 11.413], [-1.804, 7.714, 11.518], [-2.258, 4.067, 11.559], [-0.113, 5.447, 11.694], [-4.27, 6.405, 11.696], [-10.093, 12.257, 12.024], [-6.472, 11.7, 12.133], [3.253, 4.648, 12.327], [-2.891, 10.962, 12.356], [-6.826, 9.224, 13.114], [-6.01, 14.029, 13.121], [-0.678, 2.907, 13.188], [-9.797, 14.675, 13.182], [0.044, 7.786, 13.248], [-3.357, 8.621, 13.279], [-2.034, 5.73, 13.832], [-8.222, 11.917, 14.07], [1.42, 4.973, 14.104], [-4.721, 11.27, 14.164], [-11.658, 12.622, 14.19], [-5.44, 6.445, 14.288], [-7.922, 14.254, 14.856], [-8.583, 9.431, 14.968], [-5.174, 8.79, 14.996], [-2.42, 3.132, 15.007], [1.016, 2.497, 15.031], [-1.703, 8.058, 15.06], [-0.495, 4.297, 15.529], [-3.844, 4.974, 15.566], [-6.656, 10.534, 15.599], [-10.116, 11.161, 15.572], [3.009, 3.537, 15.581], [-3.206, 9.821, 15.675], [-6.358, 12.852, 16.46], [-7.049, 8.016, 16.498], [-9.816, 13.504, 16.45], [-0.145, 6.6, 16.477], [-0.852, 1.731, 16.468], [-3.624, 7.309, 16.497], [-8.441, 10.772, 17.448], [-4.99, 10.075, 17.48], [-7.752, 15.601, 17.426], [-2.223, 4.516, 17.456], [1.215, 3.836, 17.436], [-1.494, 9.369, 17.471], [-4.584, 12.599, 18.347], [-5.282, 7.738, 18.353], [-8.053, 13.281, 18.319], [1.631, 6.339, 18.335], [0.944, 1.494, 18.312], [-1.834, 7.035, 18.334], [-10.017, 12.203, 18.911], [-6.544, 11.524, 18.931], [3.137, 4.568, 18.906], [-3.78, 5.966, 18.943], [-0.325, 5.266, 18.926], [-3.079, 10.819, 18.932], [-6.164, 14.036, 19.801], [-6.822, 9.184, 19.82], [-9.629, 14.711, 19.797], [0.061, 7.777, 19.794], [-0.607, 2.927, 19.788], [-3.404, 8.492, 19.821], [-8.243, 11.966, 20.77], [-4.742, 11.266, 20.797], [-11.713, 12.641, 20.779], [-1.997, 5.687, 20.775], [1.456, 5.002, 20.78], [-5.455, 6.409, 20.801]]}}, {"contact_face": "(100)", "contact_strains_percent": [1.2, -6.0], "area_angstrom2": 103.5, "formula": "As55Ga25In24Si36Ti50", "electron_barrier_eV": -0.12, "hole_barrier_eV": 0.63, "interface_energy_J_per_m2": 0.8, "rough_electron_barriers_at_the_semiconductors_upper_and_lower_faces_from_the_field_in_its_middle_eV": [-0.06, -0.17], "k_mesh": [4, 2, 1], "largest_force_eV_per_angstrom": 0.038, "relaxation_settled": true, "thickest_mixed_layer_angstrom": 1.5, "contact_atoms": 86, "contact_atoms_over_3.6_angstrom_from_the_semiconductors": 53, "structure_from_the_learned_potential": {"lattice_angstrom": [[8.308, 0.0, 0.0], [0.0, 12.462, 0.0], [-1.37, 5.838, 37.325]], "species": ["Si", "Si", "Si", "Si", "Si", "Si", "Si", "Si", "Si", "Si", "Si", "Si", "Ti", "Ti", "Ti", "Ti", "Ti", "Ti", "Ti", "Ti", "Ti", "Ti", "Ti", "Ti", "As", "As", "As", "As", "As", "As", "Ti", "In", "In", "Ti", "In", "In", "In", "In", "As", "As", "As", "As", "As", "As", "Ga", "Ga", "Ga", "Ga", "Ga", "Ga", "As", "As", "As", "As", "As", "As", "In", "In", "In", "In", "In", "In", "As", "As", "As", "As", "As", "As", "Ga", "Ga", "Ga", "Ga", "Ga", "Ga", "As", "As", "As", "As", "As", "As", "In", "In", "In", "In", "In", "In", "As", "As", "As", "As", "As", "As", "Ga", "Ga", "Ga", "Ga", "Ga", "Ga", "As", "As", "As", "As", "As", "As", "In", "In", "In", "In", "In", "In", "As", "As", "As", "As", "As", "As", "Ga", "Ga", "Ga", "Ga", "Ga", "Ga", "Ga", "As", "As", "As", "As", "As", "As", "As", "Ti", "Ti", "Ti", "Ti", "Ti", "Ti", "Ti", "Ti", "Ti", "Ti", "Ti", "Ti", "Si", "Si", "Si", "Si", "Si", "Si", "Si", "Si", "Si", "Si", "Si", "Si", "Ti", "Ti", "Ti", "Ti", "Ti", "Ti", "Ti", "Ti", "Ti", "Ti", "Ti", "Ti", "Si", "Si", "Si", "Si", "Si", "Si", "Si", "Si", "Si", "Si", "Si", "Si", "Ti", "Ti", "Ti", "Ti", "Ti", "Ti", "Ti", "Ti", "Ti", "Ti", "Ti", "Ti"], "cartesian_positions_angstrom": [[4.675, 4.852, -15.503], [1.912, 0.672, -15.494], [4.678, 11.043, -15.485], [7.446, 2.739, -15.468], [1.837, 6.909, -15.471], [7.444, 9.001, -15.451], [4.144, 0.82, -14.88], [4.054, 7.065, -14.808], [1.352, 2.892, -14.816], [6.891, 11.225, -14.791], [1.36, 9.132, -14.754], [6.876, 4.98, -14.757], [2.618, 4.913, -14.093], [5.38, 2.843, -14.07], [2.642, 11.182, -14.031], [5.378, 9.041, -14.014], [8.232, 0.734, -13.974], [8.094, 7.034, -13.962], [2.72, 1.739, -13.058], [5.316, 5.958, -12.992], [5.407, 12.167, -12.993], [8.187, 10.084, -12.986], [8.167, 3.743, -12.97], [2.588, 7.916, -12.85], [3.992, 10.088, -12.202], [1.16, 5.774, -12.254], [6.726, 1.73, -12.222], [3.972, 3.863, -12.233], [1.314, 12.138, -12.015], [6.736, 8.091, -11.99], [3.607, 12.273, -10.777], [1.574, 2.358, -10.639], [6.517, 11.044, -10.604], [4.56, 8.113, -10.651], [1.609, 9.632, -10.521], [6.501, 5.604, -10.394], [2.09, 6.676, -10.004], [6.223, 2.742, -9.856], [3.929, 1.89, -8.894], [4.146, 10.307, -8.967], [4.329, 6.28, -8.696], [8.22, 10.428, -8.632], [-0.028, 6.288, -8.56], [8.376, 2.118, -8.513], [0.11, -0.012, -7.238], [8.386, 4.202, -7.216], [8.141, 8.38, -7.258], [4.228, 12.406, -7.359], [4.155, 4.064, -7.364], [4.068, 8.344, -7.278], [6.282, -0.014, -5.957], [6.236, 4.142, -5.963], [6.116, 8.328, -5.897], [2.184, 12.44, -5.925], [2.147, 4.161, -5.919], [1.975, 8.328, -5.958], [6.231, 10.385, -4.323], [6.231, 2.077, -4.323], [6.231, 6.231, -4.323], [2.077, 10.385, -4.323], [2.077, 2.077, -4.323], [2.077, 6.231, -4.323], [0.0, 10.385, -2.726], [8.308, 2.077, -2.726], [8.308, 6.231, -2.726], [4.154, 10.385, -2.726], [4.154, 2.077, -2.726], [4.154, 6.231, -2.726], [0.0, 0.0, -1.363], [8.308, 4.154, -1.363], [8.308, 8.308, -1.363], [4.154, 12.462, -1.363], [4.154, 4.154, -1.363], [4.154, 8.308, -1.363], [6.231, 0.0, 0.0], [6.231, 4.154, 0.0], [6.231, 8.308, 0.0], [2.077, 12.462, 0.0], [2.077, 4.154, 0.0], [2.077, 8.308, 0.0], [6.231, 10.385, 1.597], [6.231, 2.077, 1.597], [6.231, 6.231, 1.597], [2.077, 10.385, 1.597], [2.077, 2.077, 1.597], [2.077, 6.231, 1.597], [0.0, 10.385, 3.195], [8.308, 2.077, 3.195], [8.308, 6.231, 3.195], [4.154, 10.385, 3.195], [4.154, 2.077, 3.195], [4.154, 6.231, 3.195], [0.0, 0.0, 4.557], [8.308, 4.154, 4.557], [8.308, 8.308, 4.557], [4.154, 12.462, 4.557], [4.154, 4.154, 4.557], [4.154, 8.308, 4.557], [6.204, 0.011, 5.882], [6.25, 4.183, 5.919], [6.227, 8.375, 5.988], [2.07, 12.36, 5.919], [2.109, 4.126, 5.926], [2.058, 8.312, 5.975], [2.242, 1.99, 7.449], [6.268, 2.078, 7.467], [2.261, 6.208, 7.51], [6.266, 6.253, 7.521], [6.058, 10.506, 7.58], [1.797, 10.346, 7.644], [0.113, 1.608, 8.918], [0.134, 5.954, 9.034], [4.254, 2.31, 9.133], [3.909, 10.563, 9.197], [4.282, 6.336, 9.222], [7.999, 10.499, 9.347], [0.053, 3.717, 9.943], [4.508, 8.512, 10.408], [4.341, 0.216, 10.432], [3.99, 4.409, 10.855], [0.161, 12.439, 10.947], [6.975, 9.081, 11.132], [0.437, 6.708, 11.302], [6.554, 3.271, 11.612], [6.069, 11.918, 12.222], [0.908, 3.536, 12.305], [6.145, 5.78, 12.339], [3.379, 1.347, 12.45], [0.796, 9.757, 12.467], [3.391, 7.675, 12.473], [4.869, 9.67, 13.223], [7.534, 1.446, 13.233], [1.895, 11.873, 13.242], [2.032, 5.64, 13.258], [4.699, 3.487, 13.284], [7.603, 7.714, 13.338], [7.531, 4.494, 14.171], [7.509, 10.719, 14.226], [1.992, 2.408, 14.285], [4.795, 6.556, 14.3], [4.791, 0.331, 14.306], [2.021, 8.67, 14.354], [3.303, 10.687, 15.012], [6.044, 2.342, 15.088], [3.271, 4.436, 15.101], [0.479, 0.275, 15.088], [0.523, 6.488, 15.101], [6.052, 8.573, 15.111], [8.264, 2.533, 15.707], [5.517, 4.574, 15.721], [5.51, 10.812, 15.733], [2.715, 0.427, 15.738], [2.745, 6.664, 15.758], [8.27, 8.752, 15.758], [6.795, 0.373, 16.624], [6.814, 6.593, 16.623], [4.032, 2.439, 16.616], [1.276, 10.763, 16.62], [4.038, 8.694, 16.63], [1.267, 4.517, 16.625], [1.254, 1.416, 17.588], [1.271, 7.642, 17.603], [6.809, 3.476, 17.591], [4.033, 11.793, 17.586], [6.8, 9.723, 17.605], [4.052, 5.551, 17.597], [8.269, 11.872, 18.487], [8.288, 5.633, 18.488], [5.5, 1.482, 18.492], [2.742, 9.799, 18.496], [5.518, 7.707, 18.486], [2.744, 3.553, 18.487], [0.514, 3.386, 19.102], [0.512, 9.626, 19.098], [6.068, 5.452, 19.1], [3.274, 1.305, 19.1], [6.041, 11.703, 19.111], [3.294, 7.541, 19.094], [7.514, 1.392, 19.991], [7.533, 7.61, 19.987], [4.766, 3.451, 19.992], [1.969, 11.778, 19.996], [4.769, 9.684, 19.992], [2.001, 5.526, 19.982], [1.972, 2.415, 20.968], [1.989, 8.656, 20.946], [7.534, 4.486, 20.986], [4.744, 0.358, 20.996], [7.502, 10.718, 20.967], [4.785, 6.562, 20.954]]}, "structure_relaxed_in_r2scan": {"lattice_angstrom": [[8.308, 0.0, 0.0], [0.0, 12.462, 0.0], [-1.415, 5.869, 37.374]], "species": ["Si", "Si", "Si", "Si", "Si", "Si", "Si", "Si", "Si", "Si", "Si", "Si", "Ti", "Ti", "Ti", "Ti", "Ti", "Ti", "Ti", "Ti", "Ti", "Ti", "Ti", "Ti", "As", "As", "As", "As", "As", "As", "Ti", "In", "In", "Ti", "In", "In", "In", "In", "As", "As", "As", "As", "As", "As", "Ga", "Ga", "Ga", "Ga", "Ga", "Ga", "As", "As", "As", "As", "As", "As", "In", "In", "In", "In", "In", "In", "As", "As", "As", "As", "As", "As", "Ga", "Ga", "Ga", "Ga", "Ga", "Ga", "As", "As", "As", "As", "As", "As", "In", "In", "In", "In", "In", "In", "As", "As", "As", "As", "As", "As", "Ga", "Ga", "Ga", "Ga", "Ga", "Ga", "As", "As", "As", "As", "As", "As", "In", "In", "In", "In", "In", "In", "As", "As", "As", "As", "As", "As", "Ga", "Ga", "Ga", "Ga", "Ga", "Ga", "Ga", "As", "As", "As", "As", "As", "As", "As", "Ti", "Ti", "Ti", "Ti", "Ti", "Ti", "Ti", "Ti", "Ti", "Ti", "Ti", "Ti", "Si", "Si", "Si", "Si", "Si", "Si", "Si", "Si", "Si", "Si", "Si", "Si", "Ti", "Ti", "Ti", "Ti", "Ti", "Ti", "Ti", "Ti", "Ti", "Ti", "Ti", "Ti", "Si", "Si", "Si", "Si", "Si", "Si", "Si", "Si", "Si", "Si", "Si", "Si", "Ti", "Ti", "Ti", "Ti", "Ti", "Ti", "Ti", "Ti", "Ti", "Ti", "Ti", "Ti"], "cartesian_positions_angstrom": [[4.689, 4.818, -15.566], [1.936, 0.638, -15.545], [4.702, 11.016, -15.542], [7.462, 2.709, -15.525], [1.859, 6.874, -15.546], [7.473, 8.98, -15.517], [4.159, 0.783, -14.921], [4.064, 7.03, -14.884], [1.371, 2.856, -14.867], [6.914, 11.193, -14.842], [1.382, 9.09, -14.793], [6.878, 4.948, -14.819], [2.63, 4.89, -14.152], [5.368, 2.816, -14.115], [2.656, 11.143, -14.075], [5.392, 9.005, -14.08], [8.247, 0.712, -14.01], [8.12, 6.981, -14.034], [2.758, 1.732, -13.084], [5.324, 5.958, -13.035], [5.424, 12.1, -13.032], [8.22, 10.057, -13.023], [8.166, 3.705, -13.029], [2.611, 7.852, -12.87], [4.006, 10.015, -12.244], [1.155, 5.716, -12.266], [6.727, 1.696, -12.256], [4.016, 3.878, -12.241], [1.342, 12.135, -12.042], [6.805, 8.073, -12.085], [3.616, 12.202, -10.871], [1.695, 2.396, -10.621], [6.513, 11.006, -10.613], [4.663, 7.978, -10.792], [1.566, 9.624, -10.562], [6.406, 5.509, -10.391], [2.091, 6.703, -10.048], [6.269, 2.669, -9.871], [3.964, 1.942, -8.819], [4.082, 10.363, -8.94], [4.314, 6.268, -8.679], [8.209, 10.395, -8.625], [-0.043, 6.277, -8.601], [8.428, 2.079, -8.523], [0.089, -0.038, -7.242], [8.385, 4.193, -7.244], [8.16, 8.345, -7.263], [4.189, 12.406, -7.342], [4.147, 4.06, -7.353], [4.093, 8.355, -7.307], [6.262, -0.01, -5.946], [6.236, 4.147, -5.955], [6.13, 8.324, -5.892], [2.151, 12.445, -5.903], [2.134, 4.164, -5.905], [1.999, 8.324, -5.952], [6.231, 10.385, -4.323], [6.231, 2.077, -4.323], [6.231, 6.231, -4.323], [2.077, 10.385, -4.323], [2.077, 2.077, -4.323], [2.077, 6.231, -4.323], [0.0, 10.385, -2.726], [8.308, 2.077, -2.726], [8.308, 6.231, -2.726], [4.154, 10.385, -2.726], [4.154, 2.077, -2.726], [4.154, 6.231, -2.726], [0.0, 0.0, -1.363], [8.308, 4.154, -1.363], [8.308, 8.308, -1.363], [4.154, 12.462, -1.363], [4.154, 4.154, -1.363], [4.154, 8.308, -1.363], [6.231, 0.0, 0.0], [6.231, 4.154, 0.0], [6.231, 8.308, 0.0], [2.077, 12.462, 0.0], [2.077, 4.154, 0.0], [2.077, 8.308, 0.0], [6.231, 10.385, 1.597], [6.231, 2.077, 1.597], [6.231, 6.231, 1.597], [2.077, 10.385, 1.597], [2.077, 2.077, 1.597], [2.077, 6.231, 1.597], [0.0, 10.385, 3.195], [8.308, 2.077, 3.195], [8.308, 6.231, 3.195], [4.154, 10.385, 3.195], [4.154, 2.077, 3.195], [4.154, 6.231, 3.195], [0.0, 0.0, 4.557], [8.308, 4.154, 4.557], [8.308, 8.308, 4.557], [4.154, 12.462, 4.557], [4.154, 4.154, 4.557], [4.154, 8.308, 4.557], [6.21, 0.004, 5.872], [6.252, 4.188, 5.899], [6.226, 8.38, 5.976], [2.073, 12.361, 5.914], [2.113, 4.15, 5.926], [2.057, 8.327, 5.977], [2.282, 2.005, 7.435], [6.342, 2.079, 7.438], [2.272, 6.229, 7.54], [6.267, 6.252, 7.515], [6.043, 10.508, 7.588], [1.782, 10.355, 7.675], [0.166, 1.594, 8.905], [0.12, 5.922, 9.022], [4.323, 2.335, 9.072], [3.908, 10.586, 9.194], [4.305, 6.382, 9.234], [7.978, 10.498, 9.354], [0.05, 3.691, 9.968], [4.529, 8.554, 10.485], [4.367, 0.264, 10.419], [4.065, 4.392, 10.821], [0.128, 12.444, 10.972], [6.987, 9.155, 11.246], [0.24, 6.733, 11.285], [6.615, 3.161, 11.664], [6.02, 11.888, 12.217], [0.938, 3.574, 12.316], [6.118, 5.809, 12.35], [3.343, 1.352, 12.427], [0.864, 9.8, 12.453], [3.349, 7.672, 12.482], [4.837, 9.673, 13.261], [7.512, 1.386, 13.266], [1.871, 11.927, 13.289], [1.974, 5.693, 13.304], [4.693, 3.49, 13.27], [7.589, 7.688, 13.39], [7.517, 4.505, 14.188], [7.506, 10.69, 14.235], [1.965, 2.396, 14.31], [4.774, 6.578, 14.329], [4.753, 0.326, 14.314], [1.98, 8.652, 14.385], [3.27, 10.681, 15.052], [6.01, 2.339, 15.099], [3.256, 4.447, 15.106], [0.448, 0.264, 15.14], [0.494, 6.493, 15.176], [6.03, 8.578, 15.154], [8.226, 2.526, 15.735], [5.492, 4.571, 15.743], [5.482, 10.813, 15.752], [2.686, 0.424, 15.774], [2.721, 6.663, 15.81], [8.241, 8.757, 15.812], [6.751, 0.372, 16.627], [6.772, 6.59, 16.646], [4.003, 2.444, 16.625], [1.243, 10.76, 16.636], [4.01, 8.699, 16.652], [1.242, 4.509, 16.634], [1.221, 1.417, 17.624], [1.24, 7.641, 17.652], [6.778, 3.473, 17.628], [3.998, 11.784, 17.62], [6.759, 9.714, 17.642], [4.026, 5.541, 17.641], [8.231, 11.871, 18.49], [8.259, 5.627, 18.499], [5.468, 1.481, 18.493], [2.708, 9.794, 18.506], [5.483, 7.701, 18.505], [2.714, 3.548, 18.492], [0.494, 3.385, 19.116], [0.485, 9.628, 19.11], [6.05, 5.451, 19.121], [3.254, 1.304, 19.112], [6.016, 11.702, 19.122], [3.271, 7.537, 19.11], [7.488, 1.395, 19.973], [7.514, 7.613, 19.976], [4.742, 3.455, 19.976], [1.944, 11.778, 19.969], [4.739, 9.69, 19.975], [1.98, 5.526, 19.967], [1.959, 2.422, 20.976], [1.965, 8.659, 20.952], [7.527, 4.484, 20.994], [4.733, 0.366, 21.002], [7.482, 10.717, 20.973], [4.761, 6.57, 20.961]]}}, {"contact_face": "(011)", "contact_strains_percent": [6.4, 0.9], "area_angstrom2": 86.3, "formula": "As45Ga20In20Si32Ti42", "electron_barrier_eV": -0.22, "hole_barrier_eV": 0.74, "interface_energy_J_per_m2": 0.67, "rough_electron_barriers_at_the_semiconductors_upper_and_lower_faces_from_the_field_in_its_middle_eV": [-0.12, -0.33], "k_mesh": [4, 4, 1], "largest_force_eV_per_angstrom": 0.072, "relaxation_settled": true, "thickest_mixed_layer_angstrom": 0.5, "contact_atoms": 74, "contact_atoms_over_3.6_angstrom_from_the_semiconductors": 47, "structure_from_the_learned_potential": {"lattice_angstrom": [[4.154, 8.308, 0.0], [-8.308, 4.154, 0.0], [0.373, -1.621, 38.519]], "species": ["Ti", "Ti", "Ti", "Ti", "Si", "Si", "Si", "Si", "Si", "Si", "Si", "Si", "Ti", "Ti", "Ti", "Ti", "Ti", "Ti", "Ti", "Ti", "As", "As", "As", "Ti", "As", "As", "In", "In", "In", "In", "In", "As", "As", "As", "As", "As", "Ga", "Ga", "Ga", "Ga", "Ga", "As", "As", "As", "As", "As", "In", "In", "In", "In", "In", "As", "As", "As", "As", "As", "Ga", "Ga", "Ga", "Ga", "Ga", "As", "As", "As", "As", "As", "In", "In", "In", "In", "In", "As", "As", "As", "As", "As", "Ga", "Ga", "Ga", "Ga", "Ga", "As", "As", "As", "As", "As", "In", "In", "In", "In", "In", "As", "As", "As", "As", "As", "Ga", "Ga", "Ga", "Ga", "Ga", "Ti", "As", "As", "As", "As", "As", "Ti", "Ti", "Ti", "Ti", "Ti", "Ti", "Ti", "Ti", "Si", "Si", "Si", "Si", "Si", "Si", "Si", "Si", "Ti", "Ti", "Ti", "Ti", "Ti", "Ti", "Ti", "Ti", "Si", "Si", "Si", "Si", "Si", "Si", "Si", "Si", "Ti", "Ti", "Ti", "Ti", "Ti", "Ti", "Ti", "Ti", "Si", "Si", "Si", "Si", "Si", "Si", "Si", "Si", "Ti", "Ti", "Ti", "Ti"], "cartesian_positions_angstrom": [[-5.91, 3.812, -16.064], [-2.471, 3.935, -16.056], [-4.517, 10.183, -16.074], [0.308, 5.895, -16.068], [-2.047, 9.425, -15.385], [1.904, 7.95, -15.356], [-4.322, 5.899, -15.342], [0.012, 3.172, -15.328], [2.062, 4.504, -14.841], [-1.939, 6.134, -14.592], [-4.057, 12.36, -14.591], [-4.213, 2.372, -14.587], [-3.836, 8.036, -13.972], [-1.781, 1.782, -13.986], [-6.52, 5.974, -13.988], [-0.323, 8.127, -13.93], [-2.43, 10.86, -13.395], [-3.685, 4.51, -13.38], [-0.218, 4.685, -13.386], [2.492, 6.54, -13.347], [-6.094, 8.159, -12.354], [-2.11, 8.532, -12.016], [1.576, 8.447, -12.02], [-4.158, 2.117, -11.976], [-5.732, 4.431, -11.878], [-1.892, 3.679, -11.813], [-2.088, 6.22, -10.536], [2.063, 6.158, -10.419], [-6.156, 6.464, -10.208], [-2.305, 10.549, -10.199], [-2.005, 1.839, -9.929], [-0.037, 6.202, -8.823], [-0.118, 10.396, -8.675], [-4.038, 6.277, -8.713], [-4.296, 10.414, -8.612], [0.125, 2.035, -8.566], [-4.132, 4.208, -7.326], [-4.116, 8.301, -7.279], [0.015, -0.022, -7.182], [-0.009, 4.204, -7.309], [-0.038, 8.242, -7.359], [-6.186, 4.15, -5.92], [2.084, 4.159, -5.955], [2.035, 8.311, -5.947], [-2.072, 4.156, -5.946], [-2.058, 8.306, -5.93], [-2.077, 10.385, -4.323], [-6.231, 6.231, -4.323], [2.077, 6.231, -4.323], [-2.077, 2.077, -4.323], [-2.077, 6.231, -4.323], [-4.154, 2.077, -2.726], [-4.154, 6.231, -2.726], [-4.154, 10.385, -2.726], [0.0, 2.077, -2.726], [0.0, 6.231, -2.726], [-4.154, 4.154, -1.363], [-4.154, 8.308, -1.363], [0.0, 0.0, -1.363], [0.0, 4.154, -1.363], [0.0, 8.308, -1.363], [-6.231, 4.154, 0.0], [2.077, 4.154, 0.0], [2.077, 8.308, 0.0], [-2.077, 4.154, 0.0], [-2.077, 8.308, 0.0], [-2.077, 10.385, 1.597], [-6.231, 6.231, 1.597], [2.077, 6.231, 1.597], [-2.077, 2.077, 1.597], [-2.077, 6.231, 1.597], [-4.154, 2.077, 3.195], [-4.154, 6.231, 3.195], [-4.154, 10.385, 3.195], [0.0, 2.077, 3.195], [0.0, 6.231, 3.195], [-4.154, 4.154, 4.557], [-4.154, 8.308, 4.557], [0.0, 0.0, 4.557], [0.0, 4.154, 4.557], [0.0, 8.308, 4.557], [-6.226, 4.143, 5.91], [2.059, 4.107, 5.91], [2.059, 8.363, 5.949], [-2.069, 4.117, 5.942], [-2.051, 8.32, 5.958], [1.988, 6.216, 7.415], [-2.078, 6.198, 7.505], [-6.208, 6.194, 7.525], [-1.999, 10.422, 7.549], [-2.148, 2.1, 7.646], [-4.229, 10.144, 8.96], [0.036, 2.01, 9.122], [-4.116, 6.171, 9.116], [0.001, 6.383, 9.143], [-4.201, 2.437, 9.316], [-4.241, 12.235, 10.063], [-0.075, 8.546, 10.313], [-4.105, 8.209, 10.43], [-4.166, 4.532, 10.99], [0.294, 5.509, 11.418], [0.092, 2.04, 11.717], [2.039, 8.758, 11.706], [-6.6, 3.677, 11.724], [-1.603, 3.847, 11.792], [-6.082, 7.728, 11.853], [-2.099, 8.244, 12.118], [-2.555, 5.671, 13.184], [0.389, 7.57, 13.197], [-5.714, 5.538, 13.22], [3.799, 7.794, 13.268], [-1.752, 10.398, 13.784], [-2.253, 2.194, 13.794], [0.459, 4.226, 13.804], [-4.425, 8.394, 13.829], [0.173, 1.63, 14.412], [2.067, 6.167, 14.47], [-4.185, 3.992, 14.482], [-1.963, 7.756, 14.622], [0.08, 9.103, 15.133], [-3.89, 10.523, 15.186], [-1.821, 4.321, 15.189], [-6.157, 6.99, 15.225], [2.583, 8.359, 15.884], [-3.691, 6.235, 15.895], [-0.222, 6.376, 15.901], [-6.483, 4.299, 15.911], [-2.258, 9.176, 16.681], [-0.189, 2.926, 16.661], [-3.605, 2.83, 16.698], [-5.691, 9.074, 16.683], [-6.033, 6.371, 17.472], [0.213, 8.462, 17.427], [-2.062, 4.879, 17.455], [-4.146, 11.116, 17.458], [-1.89, 1.453, 18.033], [-3.977, 7.683, 18.027], [-5.865, 2.983, 18.032], [0.365, 5.051, 18.033], [-1.505, 6.997, 18.8], [-7.745, 4.912, 18.817], [-4.315, 5.012, 18.819], [1.908, 7.098, 18.813], [-0.088, 9.882, 19.532], [-6.331, 7.807, 19.546], [-1.448, 3.552, 19.544], [-3.528, 9.777, 19.537], [-3.858, 7.113, 20.32], [2.371, 9.194, 20.327], [0.101, 5.6, 20.32], [-6.132, 3.492, 20.318], [0.259, 2.193, 20.908], [-1.803, 8.428, 20.885], [-3.697, 3.68, 20.905], [2.529, 5.768, 20.896], [0.66, 7.728, 21.688], [-5.582, 5.61, 21.646], [-2.152, 5.72, 21.675], [-4.23, 11.956, 21.682]]}, "structure_relaxed_in_r2scan": {"lattice_angstrom": [[4.154, 8.308, 0.0], [-8.308, 4.154, 0.0], [0.398, -1.619, 38.527]], "species": ["Ti", "Ti", "Ti", "Ti", "Si", "Si", "Si", "Si", "Si", "Si", "Si", "Si", "Ti", "Ti", "Ti", "Ti", "Ti", "Ti", "Ti", "Ti", "As", "As", "As", "Ti", "As", "As", "In", "In", "In", "In", "In", "As", "As", "As", "As", "As", "Ga", "Ga", "Ga", "Ga", "Ga", "As", "As", "As", "As", "As", "In", "In", "In", "In", "In", "As", "As", "As", "As", "As", "Ga", "Ga", "Ga", "Ga", "Ga", "As", "As", "As", "As", "As", "In", "In", "In", "In", "In", "As", "As", "As", "As", "As", "Ga", "Ga", "Ga", "Ga", "Ga", "As", "As", "As", "As", "As", "In", "In", "In", "In", "In", "As", "As", "As", "As", "As", "Ga", "Ga", "Ga", "Ga", "Ga", "Ti", "As", "As", "As", "As", "As", "Ti", "Ti", "Ti", "Ti", "Ti", "Ti", "Ti", "Ti", "Si", "Si", "Si", "Si", "Si", "Si", "Si", "Si", "Ti", "Ti", "Ti", "Ti", "Ti", "Ti", "Ti", "Ti", "Si", "Si", "Si", "Si", "Si", "Si", "Si", "Si", "Ti", "Ti", "Ti", "Ti", "Ti", "Ti", "Ti", "Ti", "Si", "Si", "Si", "Si", "Si", "Si", "Si", "Si", "Ti", "Ti", "Ti", "Ti"], "cartesian_positions_angstrom": [[-5.9, 3.835, -16.053], [-2.472, 3.931, -16.076], [-4.512, 10.162, -16.091], [0.295, 5.904, -16.078], [-2.058, 9.44, -15.376], [1.904, 7.925, -15.345], [-4.317, 5.896, -15.341], [-0.001, 3.18, -15.343], [2.043, 4.497, -14.847], [-1.957, 6.126, -14.613], [-4.069, 12.343, -14.615], [-4.213, 2.397, -14.604], [-3.857, 8.063, -14.008], [-1.769, 1.787, -14.008], [-6.522, 5.974, -14.008], [-0.348, 8.132, -13.941], [-2.422, 10.906, -13.374], [-3.642, 4.534, -13.358], [-0.235, 4.692, -13.39], [2.471, 6.519, -13.302], [-6.11, 8.141, -12.404], [-2.124, 8.505, -12.05], [1.55, 8.476, -12.067], [-4.167, 2.149, -11.932], [-5.69, 4.491, -11.882], [-1.866, 3.598, -11.84], [-2.06, 6.211, -10.544], [2.102, 6.166, -10.428], [-6.148, 6.499, -10.185], [-2.388, 10.547, -10.271], [-2.02, 1.789, -9.923], [-0.015, 6.208, -8.799], [-0.161, 10.402, -8.705], [-4.02, 6.272, -8.678], [-4.289, 10.413, -8.553], [0.114, 2.022, -8.536], [-4.135, 4.185, -7.335], [-4.109, 8.291, -7.264], [0.022, -0.024, -7.158], [-0.016, 4.203, -7.309], [-0.039, 8.264, -7.371], [-6.177, 4.152, -5.901], [2.079, 4.155, -5.942], [2.029, 8.315, -5.932], [-2.078, 4.152, -5.934], [-2.05, 8.308, -5.913], [-2.077, 10.385, -4.323], [-6.231, 6.231, -4.323], [2.077, 6.231, -4.323], [-2.077, 2.077, -4.323], [-2.077, 6.231, -4.323], [-4.154, 2.077, -2.726], [-4.154, 6.231, -2.726], [-4.154, 10.385, -2.726], [0.0, 2.077, -2.726], [0.0, 6.231, -2.726], [-4.154, 4.154, -1.363], [-4.154, 8.308, -1.363], [0.0, 0.0, -1.363], [0.0, 4.154, -1.363], [0.0, 8.308, -1.363], [-6.231, 4.154, 0.0], [2.077, 4.154, 0.0], [2.077, 8.308, 0.0], [-2.077, 4.154, 0.0], [-2.077, 8.308, 0.0], [-2.077, 10.385, 1.597], [-6.231, 6.231, 1.597], [2.077, 6.231, 1.597], [-2.077, 2.077, 1.597], [-2.077, 6.231, 1.597], [-4.154, 2.077, 3.195], [-4.154, 6.231, 3.195], [-4.154, 10.385, 3.195], [0.0, 2.077, 3.195], [0.0, 6.231, 3.195], [-4.154, 4.154, 4.557], [-4.154, 8.308, 4.557], [0.0, 0.0, 4.557], [0.0, 4.154, 4.557], [0.0, 8.308, 4.557], [-6.226, 4.15, 5.899], [2.055, 4.112, 5.892], [2.06, 8.372, 5.937], [-2.069, 4.109, 5.93], [-2.052, 8.322, 5.939], [1.974, 6.222, 7.41], [-2.054, 6.201, 7.495], [-6.216, 6.204, 7.519], [-1.995, 10.422, 7.547], [-2.139, 2.096, 7.661], [-4.233, 10.181, 8.933], [0.045, 2.036, 9.115], [-4.112, 6.221, 9.073], [0.002, 6.392, 9.147], [-4.206, 2.451, 9.314], [-4.251, 12.264, 10.07], [-0.052, 8.552, 10.33], [-4.118, 8.253, 10.427], [-4.178, 4.644, 11.006], [0.274, 5.502, 11.444], [0.141, 2.059, 11.748], [2.039, 8.777, 11.69], [-6.6, 3.642, 11.728], [-1.588, 3.82, 11.82], [-6.042, 7.721, 11.896], [-2.153, 8.231, 12.137], [-2.549, 5.67, 13.177], [0.342, 7.583, 13.168], [-5.722, 5.507, 13.222], [3.751, 7.794, 13.235], [-1.766, 10.394, 13.79], [-2.262, 2.179, 13.81], [0.449, 4.198, 13.805], [-4.436, 8.367, 13.849], [0.178, 1.603, 14.437], [2.061, 6.172, 14.445], [-4.176, 3.969, 14.483], [-1.966, 7.743, 14.618], [0.093, 9.096, 15.132], [-3.906, 10.528, 15.171], [-1.821, 4.33, 15.18], [-6.156, 6.968, 15.22], [2.56, 8.341, 15.892], [-3.7, 6.228, 15.899], [-0.211, 6.355, 15.893], [-6.489, 4.266, 15.91], [-2.248, 9.173, 16.662], [-0.19, 2.925, 16.66], [-3.598, 2.817, 16.697], [-5.699, 9.072, 16.669], [-6.04, 6.363, 17.466], [0.219, 8.453, 17.423], [-2.055, 4.868, 17.446], [-4.136, 11.098, 17.447], [-1.879, 1.445, 18.034], [-3.97, 7.682, 18.023], [-5.862, 2.979, 18.035], [0.371, 5.052, 18.034], [-1.504, 6.994, 18.804], [-7.747, 4.907, 18.809], [-4.305, 5.004, 18.81], [1.924, 7.088, 18.811], [-0.076, 9.88, 19.533], [-6.31, 7.808, 19.546], [-1.439, 3.555, 19.543], [-3.519, 9.782, 19.55], [-3.846, 7.111, 20.315], [2.372, 9.19, 20.328], [0.115, 5.596, 20.316], [-6.118, 3.485, 20.318], [0.27, 2.19, 20.907], [-1.784, 8.428, 20.897], [-3.689, 3.687, 20.91], [2.544, 5.772, 20.909], [0.669, 7.724, 21.711], [-5.576, 5.615, 21.646], [-2.129, 5.726, 21.675], [-4.218, 11.961, 21.684]]}}], "notes_on_the_results": {"notes": ["in cells 1, 2 and 3 the two interfaces together are rich in the semiconductor's anions, as the search could choose among a face's endings and add atoms; a real contact with fewer to draw on could have another barrier", "at electron barriers under 0.17 eV the Fermi level is inside r²SCAN's own conduction band, whose electrons may hold the barrier up", "the search could add or remove atoms at the chemical potentials given, as if from a reservoir, and the interface energy includes what that gained; had the two crystals been their only source, with pure elements left over or the alloy's proportions shifted, the same cells would give 1.70 J/m², or less if those elements reacted in turn", "along (001) this ordered alloy is a stack of pure planes, and the search tried only three of each face's four endings, so which parent compound's layer meets the contact, and a surplus of up to a plane, may come from that limit or from only a slight preference", "the calculated gap is 0.2 to 0.4 eV narrower than the measured one"]}, "run_times": ["structure search with the learned potential PET-MAD, 3 runs (159 to 190 atoms): 676 to 1,005 s each on 16 vCPUs (AMD EPYC, Intel Xeon).", "r²SCAN relaxation in our DFT code, 3 runs (159 to 190 atoms): 159 to 459 s each on 16 vCPUs (AMD EPYC).", "r²SCAN single point in our DFT code (190 atoms): 516 s on 60 vCPUs (AMD EPYC).", "r²SCAN single point in our DFT code, 2 runs (159 to 190 atoms): 131 to 153 s each on 60 vCPUs (AMD EPYC)."]}